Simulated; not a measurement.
{"formula": "Sr3PuTe4", "space_group": "P4/mmm", "property": "magnetic ground state among collinear orders", "method": {"name": "r²SCAN+rVV10", "program": "dft", "known_error": "On compounds of Ce, Yb and the actinides in our tests, it told rightly whether a magnet has a net moment or is an antiferromagnet in 29 of 41, and gave moments to 30 of 43 that have no magnetic order."}, "notes": ["The moments are spins alone, and a site's is that within a sphere whose radius is about 0.4 of its atom's shortest bond.", "A label such as Te2 counts that element's sites, in the structure's order.", "The values with spin–orbit coupling rest on a further run, with no atom moved and the spins started along c. All the others leave it out. A small change in an actinide's spin doesn't show that the coupling matters little.", "A partly filled 5f shell has several states in r²SCAN, and a calculation can end in one that is up to 0.1 eV per atom above the lowest, with another gap and another ranking of the magnetic orders. In our tests, r²SCAN's volumes for metals with moments on plutonium ran from 6% too small to 10% too large.", "The moments on plutonium are the spins alone, without the orbital moment, which opposes the spin and is usually as large or larger. The real moments on plutonium, and their order, may be quite different, and in many such metals they vanish. With five 5f electrons plutonium's real moment is about 1 μB at most, and with six it is zero, so a larger spin here doesn't mean a larger real moment.", "DFT can miss strong correlation in the 5f bands of plutonium, so the real states at the Fermi level may be quite different.", "r²SCAN+rVV10 can give a metal moments that are too large, or that the real one lacks, and can choose the wrong order."], "caution": "Some of these results are doubtful; see the notes after them.", "values": {"magnetic_order": "antiferromagnetic", "kind_of_order_is_decided_in_this_method": false, "net_moment_μB_per_formula_unit": 0.0, "site_moments_μB": {"Pu": [5.49, -5.49], "Te2": [0.07, -0.07]}, "with_spin_orbit": {"sizes_of_spin_moments_μB": {"Pu": 5.29}}, "without_it_on_the_same_k_points": {"sizes_of_spin_moments_μB": {"Pu": 5.48}}, "list_of_orders": [{"order": "parallel spins", "energy_meV_per_magnetic_atom": 0}, {"order": "the ground state's order (spins opposed in none of the Pu–Pu pairs at 4.65 Å, none at 6.57 Å and all at 13.21 Å)", "energy_meV_per_magnetic_atom": 4.5}, {"order": "spins opposed in 1/4 of the Pu–Pu pairs at 4.65 Å, half at 6.57 Å and none at 13.21 Å", "energy_meV_per_magnetic_atom": 28}, {"order": "spins opposed in half of the Pu–Pu pairs at 4.65 Å, all at 6.57 Å and all at 13.21 Å", "energy_meV_per_magnetic_atom": 51}]}, "structure": {"cell": {"a": 4.648, "c": 13.211}, "sites": [["Sr", "1a", 0, 0, 0], ["Sr", "2h", 0.5, 0.5, 0.2514], ["Pu", "1b", 0, 0, 0.5], ["Te", "1c", 0.5, 0.5, 0], ["Te", "1d", 0.5, 0.5, 0.5], ["Te", "2g", 0, 0, 0.2538]], "relaxed_in": "r²SCAN+rVV10", "starting_structure": "a calculated one from the Alexandria database"}, "ground_state": {"method": "r²SCAN+rVV10", "program": "dft", "energy_above_hull_meV_per_atom": 27}, "notes_on_the_results": {"notes": ["By their coarse meshes of k-points, the list's energies can be several meV off.", "The magnetic order is undecided, since the lowest states are too close to rank with confidence. One of them has a net moment of 6.0 μB per formula unit, and the values are for another. Spins are parallel out to 13.15 Å, and opposed in all of the Pu–Pu pairs at 13.21 Å and in none at 13.95 Å. The spins form alternating (001) layers, 13.2 Å apart. The pairs that Te bridges at over 140° are Pu–Te–Pu at 6.57 Å (180°), all parallel.", "This is the lowest state found from seven collinear starts. The list's distances and energies, per Pu, are from rougher runs with fewer k-points, on the structure relaxed from parallel spins. With the two compared states relaxed and with the full k-points, this state lies 1.0 meV per Pu below parallel spins. The list leaves out further states, from +70 up.", "Spin–orbit coupling takes the ground state's density of states at the Fermi level from 0.21 to 0.84 per eV per atom. So large a change may come from a sharp peak, and is then unreliable."]}}